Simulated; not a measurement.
{"formula": "PaCo2Ni", "space_group": "P4/mmm", "property": "magnetic ground state among collinear orders", "method": {"name": "r²SCAN", "program": "dft", "known_error": "On metals of V to Ni other than oxides and halides in our tests, it told rightly whether a magnet has a net moment or is an antiferromagnet in 82 of 96, made strong magnets' net moments 14% too large on average, and gave moments to 13 of 22 that have no magnetic order. Its competing phases and elements may have used any of our builds. Put on one zero, their energies agreed within 0.13 meV per atom in nine of ten, but about one magnetic run in fifty ended in another state."}, "notes": ["The moments are spins alone, and a site's is that within a sphere whose radius is about 0.4 of its atom's shortest bond.", "The values with spin–orbit coupling rest on a further run, with no atom moved and the spins started along c. All the others leave it out.", "Moments that are too large can reverse the polarisation's sign, as they do in iron.", "Few compounds of Pa have been made, so a missing competing phase is likelier than usual.", "r²SCAN puts the magnetic metals Cr, Fe and Co too low in energy beside many of their compounds, so one that has been made can seem unstable, most of all where that element is among its competing phases.", "In our tests r²SCAN made most magnetic metals' net moments too large, a few by over half. A weak moment can be several times too large, and even a large one may not be real.", "DFT can miss strong correlation in the 5f bands of protactinium, so the real states at the Fermi level may be quite different."], "caution": "Some of these results are doubtful; see the notes after them.", "structure": {"cell": {"a": 3.846, "c": 3.681}, "sites": [["Pa", "1a", 0, 0, 0], ["Co", "2e", 0, 0.5, 0.5], ["Ni", "1c", 0.5, 0.5, 0]], "relaxed_in": "r²SCAN", "starting_structure": "a calculated one from the Open Quantum Materials Database"}, "values": {"magnetic_order": "ferrimagnetic", "kind_of_order_is_decided_in_this_method": true, "net_moment_μB_per_formula_unit": 0.64, "magnetisation_T": 0.14, "site_moments_μB": {"Pa": -0.27, "Co": 0.54, "Ni": 0.13}, "spin_polarisation_at_fermi_level_percent": -83, "with_spin_orbit": {"sizes_of_spin_moments_μB": {"Pa": 0.26, "Co": 0.56}, "net_spin_moment_μB_per_formula_unit": 0.69}, "without_it_on_the_same_k_points": {"sizes_of_spin_moments_μB": {"Pa": 0.27, "Co": 0.53}, "net_spin_moment_μB_per_formula_unit": 0.64}, "list_of_orders": [{"order": "the ground state's order (spins opposed in all of the Co–Pa pairs at 2.66 Å, none of the Co–Co pairs at 2.72 Å, none at 3.68 Å and none at 3.85 Å)", "energy_meV_per_magnetic_atom": 0}, {"order": "spins opposed in none of the Co–Co pairs at 3.68 Å and half at 3.85 Å (no moment on Pa and 0.2 μB on only half of the Co)", "energy_meV_per_magnetic_atom": 21}, {"order": "spins opposed in none of the Co–Co pairs at 2.72 Å, all at 3.68 Å and none at 3.85 Å (no moment on Pa and 0.4 μB on Co)", "energy_meV_per_magnetic_atom": 24}]}, "ground_state": {"method": "r²SCAN", "program": "dft", "energy_above_hull_meV_per_atom": 39}, "notes_on_the_results": {"notes": ["By their coarse meshes of k-points, the list's energies can be several meV off.", "The polarisation is averaged over about 0.1 eV, and is negative since it favours the minority spin.", "Spins are opposed in all of the Co–Pa pairs at 2.66 Å and in none of the Co–Co pairs at 2.72 Å.", "This is the lowest state found from ten collinear starts. The list's distances and energies, per Pa or Co atom, are from rougher runs with fewer k-points, on the structure relaxed from parallel spins. Some spins of a parallel start turned over by themselves, so there is no relaxed parallel state to compare with. The list leaves out further states, from +24 up."]}}